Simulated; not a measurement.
{"formula": "InGa3N4", "space_group": "Cm", "property": "band gap", "method": {"name": "HSE06, without phonons or spin–orbit coupling, but for the values that name the coupling", "program": "dft", "known_error": "In our tests on 150 semiconductors to which it gave 1 to 4 eV, HSE06 missed the measured gap by 0.3 eV on average, and was up to about 1 eV too narrow in ionic ones."}, "structure": {"cell": {"a": 12.063, "b": 3.266, "c": 5.681, "beta": 117.8}, "sites": [["In", "2a", 0, 0, 0], ["Ga", "2a", 0.2459, 0, 0.5812], ["Ga", "2a", 0.4981, 0, 0.5038], ["Ga", "2a", 0.7542, 0, 0.0913], ["N", "2a", 0.1994, 0, 0.1997], ["N", "2a", 0.4265, 0, 0.7427], ["N", "2a", 0.6864, 0, 0.6925], ["N", "2a", 0.9374, 0, 0.2919]], "relaxed_in": "r²SCAN", "starting_structure": "an ordered model of a disordered alloy, made by putting other elements into a structure from the Materials Project or the Crystallography Open Database and relaxing it with the learned potential PET-OMat"}, "values": {"band_gap_eV": 2.18, "gap_type": "direct", "valence_top_at": "Γ", "conduction_bottom_at": "Γ", "least_direct_gap_eV": 2.18, "band_gap_with_spin_orbit_eV": 2.18}, "measured": ["Measured on InGa3N4 (alloy, P63mc): band gap 2.55 eV (film, 105 nm, 295 K, optical transmission).", "Measured on In0.25Ga0.75N (alloy, wurtzite, P63mc): band gap 2.71 eV (film, spectroscopic ellipsometry)."], "ground_state": {"method": "r²SCAN", "program": "dft", "energy_above_hull_meV_per_atom": 55, "band_gap_eV": 1.39, "magnetic_order": "none"}, "notes_on_the_results": {"notes": ["Spin–orbit coupling doesn't change the gap in r²SCAN on this structure, and so is taken not to change HSE06's."]}, "run_times": {"this_property": ["HSE06 single point with band energies (8 atoms, 225 k-points, bands at 3 k-points): 19 s on 16 vCPUs (AMD EPYC).", "r²SCAN+SOC single point with band energies (8 atoms, 96 k-points, with a search for the band edges over many further k-points): 14 s on 16 vCPUs (AMD EPYC).", "Together these used 8.8 vCPU-minutes.", "Of these, the runs added for a study of the band edges with spin–orbit coupling (methods run: r²SCAN+SOC) used 3.7 vCPU-minutes.", "A calculation may also rest on runs that weren't added for it."]}}